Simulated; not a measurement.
{"formula": "PtAu3Sn6", "space_group": "P2_1/c", "property": "electric field gradients and quadrupole couplings", "method": {"name": "r²SCAN", "program": "dft", "known_error": "These runs use's own PAW data, which differ from the ground state's."}, "notes": ["The gradients are for atoms at rest. Vzz is the tensor's principal value of largest size. A coupling is the size of eQVzz/h, for the isotope's tabulated quadrupole moment Q (Stone, IAEA, INDC(NDS)-0833, 2021). A site's number counts its element's sites in the structure's order.", "Spin–orbit coupling is left out, which can move the gradients at and beside Pt, Au and Sn. In our tests it moved some heavy elements' by next to nothing, and Bi's in Bi₂Se₃ by over half.", "We haven't compared a gradient at Pt with measurement, so the known error doesn't cover it."], "caution": "Some of these results are doubtful; see the notes after them.", "structure": {"cell": {"a": 7.196, "b": 6.65, "c": 12.148, "beta": 125.1}, "sites": [["Pt", "2a", 0, 0, 0], ["Au", "2d", 0.5, 0, 0.5], ["Au", "4e", 0.2301, 0.1453, 0.752], ["Sn", "4e", 0.0819, 0.1683, 0.411], ["Sn", "4e", 0.2144, 0.6708, 0.4012], ["Sn", "4e", 0.4054, 0.5152, 0.7411]], "relaxed_in": "r²SCAN", "starting_structure": "a calculated one from the Alexandria database"}, "values": {"sites": {"Pt": {"Vzz_1e21_V_per_m2": 10.7, "asymmetry": 0.26}, "Au1": {"Vzz_1e21_V_per_m2": 12.7, "asymmetry": 0.29, "Vzz_axis": "at 71° to its shortest bond (to Sn)", "isotope": "197Au", "quadrupole_coupling_size_MHz": 169, "highest_NQR_line_MHz": 85.5}, "Au2": {"Vzz_1e21_V_per_m2": 18.0, "asymmetry": 0.79, "Vzz_axis": "at 89° to its shortest bond (to Sn)", "isotope": "197Au", "quadrupole_coupling_size_MHz": 238, "highest_NQR_line_MHz": 131}, "Sn1": {"Vzz_1e21_V_per_m2": -16.1, "asymmetry": 0.35}, "Sn2": {"Vzz_1e21_V_per_m2": -13.5, "asymmetry": 0.74}, "Sn3": {"Vzz_1e21_V_per_m2": 18.5, "asymmetry": 0.66}}}, "ground_state": {"method": "r²SCAN", "program": "dft", "energy_above_hull_meV_per_atom": 54, "magnetic_order": "none"}, "notes_on_the_results": {"notes": ["At Au1, a coarser mesh of k-points changes the gradient by 5%.", "By Löwdin's projections in the DFT code, Au1's d orbitals hold 9.57 electrons, and dxy + dx²−y² − (dxz + dyz)/2 − dz² is −0.04, with z along the axis of Vzz; Au2's d orbitals hold 9.61 electrons, and dxy + dx²−y² − (dxz + dyz)/2 − dz² is −0.08, with z along the axis of Vzz. These counts move charge from anions to cations, so they compare only between sites with like neighbours, and to about 0.03 electron. A positive imbalance makes Vzz more positive, but uneven p orbitals, which aren't counted, often outweigh it.", "The gradient at Pt is what is left of large parts that cancel.", "The gradient at Au1 and Au2 is less sure than the known error says. Those of linear gold(I) were 11 to 38% too small, and those of square-planar gold(III) up to 1.9 mm/s off, most of all where the measured one is near zero.", "At Pt, Sn1, Sn2 and Sn3, a coarser mesh of k-points may change the gradient by up to a quarter, or by 0.04 × 10²¹ V/m² where it is small."]}, "run_times": {"this_property": ["r²SCAN single point with electric field gradients (20 atoms, 420 k-points): 1.8 min on 16 vCPUs (Intel Xeon).", "r²SCAN single point with electric field gradients on a coarser k-mesh as a check (20 atoms, 200 k-points): 82 s on 16 vCPUs (Intel Xeon).", "r²SCAN single point (20 atoms, 200 k-points): 54 s on 16 vCPUs (Intel Xeon).", "Together these used 65 vCPU-minutes."]}}